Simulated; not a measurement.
{"formula": "AgPtInO4", "space_group": "Imma", "property": "refractive index and optical absorption", "method": {"name": "r²SCAN by independent particles, moved to HSE06's gap, without excitons, local fields, phonons or spin–orbit coupling", "program": "dft", "known_error": "In our tests on 54 crystals with direct gaps over 1.2 eV, it missed the refractive index measured below the gap by 3% on average, while Abbe numbers were about a quarter too high, and absorption near the edge was often only half the measured."}, "notes": ["If p, d or f levels of Pt form a band edge, spin–orbit coupling mixes them, which can brighten a weak or forbidden transition, though not one that parity forbids, and can shrink the spread between polarisations.", "The onsets share the error of HSE06's gap. We have no test on such crystals, and in our tests on nine compounds of Pd, Pt or Ir without moments, none an oxide, fluoride or chloride, HSE06 missed the measured gap by 0.3 eV on average, either way.", "Coordinates of k are in the reciprocal axes of the conventional cell.", "The remaining notes are on the crystal's structure and ground state.", "r²SCAN puts Cu's and Ag's filled d levels too high, so such a compound's gap is typically 0.8 to 1.5 eV too narrow, and can close."], "caution": "Some of these results are doubtful; see the notes after them.", "values": {"refractive_index_at_long_wavelengths": 2.36, "electronic_permittivity": 5.56, "refractive_index_at_589_nm": 2.53, "refractive_index_at_589_nm_by_polarisation": {"along a": 2.56, "along b": 2.49, "along c": 2.52}, "birefringence_at_long_wavelengths": 0.079, "birefringence_at_589_nm": 0.068, "abbe_number": null, "onset_of_direct_absorption_at_1_per_μm_eV": 2.71, "onset_above_band_gap_eV": 0.73, "onset_of_direct_absorption_at_10_per_μm_eV": 3.11, "direct_absorption_at_589_nm_per_μm": 0, "efficiency_of_an_ideal_solar_cell_0.5_μm_thick_by_direct_absorption_percent": 7.0}, "structure": {"cell": {"a": 6.289, "b": 6.556, "c": 9.162}, "sites": [["Ag", "4e", 0, 0.25, 0.6328], ["Pt", "4c", 0.25, 0.25, 0.25], ["In", "4a", 0, 0, 0], ["O", "8h", 0, 0.0522, 0.24], ["O", "8i", 0.2231, 0.25, 0.0285]], "relaxed_in": "r²SCAN", "starting_structure": "a calculated one from the Alexandria database"}, "ground_state": {"method": "r²SCAN", "program": "dft", "energy_above_hull_meV_per_atom": 103, "magnetic_order": "none"}, "notes_on_the_results": {"notes": ["Every transition is moved up by 1.13 eV, which makes the least direct gap 2.31 eV, as in HSE06. The band gap in HSE06 is 1.98 eV, and without phonons nothing is absorbed between the two.", "The transition across r²SCAN's least direct gap, at a point near k = (0, 0, 0.86), is forbidden or nearly so: its Kane energy 2|p|²/m is under 0.01 eV. The first transition at that point whose mean Kane energy is 1 eV or more lies 3.00 eV higher.", "Direct absorption that is under 1 per μm, but can still matter in a thick piece, begins at the least direct gap of 2.31 eV.", "Some polarisation reaches 1 per μm at 2.65 eV, and at 2.85 eV all of them do, a spread of 0.20 eV. By axis, it is first reached at 2.65 eV along a, 2.85 eV along b and 2.76 eV along c.", "Up to 9 eV, the mean ε₂, smoothed by 0.1 eV, has peaks of 4.5 at 3.7 eV, 4.6 at 4.4 eV, 5.8 at 6.8 eV and 5.9 at 7.6 eV.", "The mean index rises by 0.1895 from 656 to 486 nm, for an Abbe number of 8.1, which doesn't count, since the crystal absorbs at or near those wavelengths.", "Sunlight (AM1.5G) offers 15.0 mA/cm² above the band gap of 1.98 eV, of which a film 500 nm thick on a mirror, with no reflection at its front, absorbs 4.6 by direct transitions. With only the radiative loss of a perfect absorber with that gap, a film's efficiency would be 7.0%. With so indirect a gap a real film also absorbs with a phonon's help, as silicon does, and could be far more efficient.", "Spin–orbit coupling, which is left out, widens the least direct gap by 0.06 eV, and may move the onsets by as much."]}, "run_times": {"this_property": ["HSE06 single point with band energies (14 atoms, 75 k-points, bands at 7 k-points): 25 s on 16 vCPUs (AMD EPYC).", "r²SCAN single point with independent-particle optics (14 atoms, 192 k-points, 96-point k-mesh for the optics, 126 bands, k·p interpolation between the k-points): 92 s on 4 vCPUs (AMD EPYC).", "r²SCAN single point with independent-particle optics (14 atoms, 192 k-points, 1 k-point for the optics, 29 empty bands): 23 s on 4 vCPUs (AMD EPYC).", "Together these used 14 vCPU-minutes."]}}